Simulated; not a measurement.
{"formula": "K2Au2ThSe4", "space_group": "C2/m", "property": "Mössbauer parameters", "of": {"nucleus": "197Au"}, "method": {"name": "r²SCAN+rVV10", "program": "dft", "known_error": "Those of linear gold(I) were 11 to 38% too small, and those of square-planar gold(III) up to 1.9 mm/s off, most of all where the measured one is near zero."}, "notes": ["Spin–orbit coupling is left out, which can move the gradients at and beside Au and Th. In our tests it moved some heavy elements' by next to nothing, and Bi's in Bi₂Se₃ by over half.", "The line was fitted to shifts from −1.47 to +2.45 mm/s, so one outside that range may be further off."], "caution": "The crystal's structure or ground state is in some doubt; see the notes after the results.", "structure": {"cell": {"a": 15.192, "b": 4.221, "c": 7.973, "beta": 110.14}, "sites": [["K", "4i", 0.1342, 0, 0.5774], ["Au", "4i", 0.3234, 0, 0.9988], ["Th", "2a", 0, 0, 0], ["Se", "4i", 0.2004, 0, 0.2139], ["Se", "4i", 0.4873, 0, 0.2503]], "relaxed_in": "r²SCAN+rVV10", "starting_structure": "a calculated one from the Alexandria database"}, "values": {"sites": {"Au": {"isomer_shift_mm_per_s": null, "quadrupole_splitting_mm_per_s": 1.58, "Vzz_1e21_V_per_m2": 14.9, "asymmetry": 0.04, "Vzz_axis": "at 66° to its shortest bond (to Se)"}}}, "ground_state": {"method": "r²SCAN+rVV10", "program": "dft", "energy_above_hull_meV_per_atom": 62, "magnetic_order": "none"}, "notes_on_the_results": {"notes": ["The parameters are for atoms at rest. Velocities are for the γ ray of 77.3 keV. The splitting has the sign of eQVzz, for the ground level's tabulated quadrupole moment Q of +547 mb (Stone, IAEA, INDC(NDS)-0833, 2021).", "At Au the isomer shift comes out as −1.57 mm/s.", "By Löwdin's projections in the DFT code, Au's d orbitals hold 9.76 electrons, and dxy + dx²−y² − (dxz + dyz)/2 − dz² is 0.00, with z along the axis of Vzz. These counts move charge from anions to cations, so they compare only between sites with like neighbours, and to about 0.03 electron. A positive imbalance makes Vzz more positive, but uneven p orbitals, which aren't counted, often outweigh it.", "The isomer shift is against a source in Pt, from the density at the nucleus by a straight line that is fitted to the measured shifts of 12 sites. It misses those by nearly a fifth of their range, so the shift isn't given as a value.", "The remaining notes are on the crystal's structure and ground state.", "At its size, the gap in r²SCAN+rVV10 is typically 20 to 40% too narrow, by our tests, and can be under half the real one."]}, "run_times": {"this_property": ["r²SCAN+rVV10 single point with electric field gradients (9 atoms, 200 k-points): 19 s on 4 vCPUs (Intel Xeon).", "r²SCAN+rVV10 single point (9 atoms, 200 k-points): 8 s on 16 vCPUs (AMD EPYC).", "Together these used 3.4 vCPU-minutes."]}}